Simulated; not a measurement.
{"material": "amorphous Zn₇₄W₂₀In₆ oxide", "nominal_atomic_percent": {"In": 2.47, "O": 58.85, "W": 8.23, "Zn": 30.45}, "how_its_cells_were_made": "The learned potential PET-MAD-S 1.6 cooled 6 melts of about 98 atoms (starting temperature 2300 to 4400 K) at 51 to 96 K/ps, with its pressure corrected to DFT's, to 45% of their starting temperature, and then to 300 K in a few ps. VASP, in r²SCAN+rVV10 without spin, then relaxed each glass's atoms and volume at 0 K. Springs kept the hot anions from pairing. So fast a quench leaves more disorder than a real glass has, and the composition may really crystallise or unmix.", "cell": "Number 4 of 6. One cell's values scatter about the glass's.", "atoms_in_the_cell": {"In": 2, "O": 57, "W": 8, "Zn": 30}, "structure": {"method": "A learned potential's quench, last relaxed in r²SCAN+rVV10 by our DFT code.", "cubic_cell_side_angstrom": 10.765, "positions_angstrom": {"In": [[10.26, 8.32, 7.78], [8.88, 3.26, 9.44]], "O": [[7.87, 6.7, 2.9], [6.2, 0.47, 9.0], [7.08, 4.21, 2.94], [3.51, 3.47, 2.6], [7.91, 0.45, 6.11], [2.38, 0.46, 4.19], [10.29, 8.02, 3.01], [7.33, 6.94, 0.32], [2.97, 3.63, 10.62], [5.58, 1.05, 4.19], [4.05, 6.61, 9.54], [1.18, 8.93, 5.05], [5.99, 8.34, 9.46], [3.26, 0.84, 1.63], [10.6, 5.88, 1.59], [9.36, 1.66, 8.17], [6.12, 9.01, 6.39], [4.24, 3.61, 7.9], [8.46, 1.38, 10.59], [0.41, 2.6, 2.42], [3.17, 2.59, 5.46], [8.77, 2.96, 4.99], [0.68, 10.13, 7.42], [5.31, 5.16, 0.65], [6.09, 2.02, 1.05], [6.07, 6.12, 7.74], [1.64, 2.38, 7.69], [3.51, 7.73, 6.6], [8.36, 9.68, 0.91], [1.04, 7.32, 8.89], [1.92, 5.0, 7.89], [9.05, 9.73, 8.83], [8.26, 1.15, 2.66], [5.74, 1.79, 6.74], [5.39, 6.54, 4.16], [9.08, 7.01, 8.96], [1.24, 0.75, 10.02], [7.32, 9.43, 3.74], [8.56, 4.14, 0.57], [1.27, 8.79, 1.18], [8.08, 5.8, 5.45], [3.35, 5.07, 5.67], [3.24, 9.54, 9.9], [3.01, 0.02, 6.67], [10.71, 0.83, 5.18], [6.68, 3.21, 9.15], [5.94, 4.11, 5.13], [0.12, 3.91, 10.01], [0.07, 6.67, 6.38], [2.09, 6.95, 3.5], [8.95, 8.6, 5.93], [3.97, 1.47, 9.39], [0.64, 3.89, 5.56], [9.25, 4.59, 7.85], [2.27, 6.41, 0.88], [4.76, 7.84, 1.26], [5.91, 10.35, 1.14]], "W": [[5.41, 2.16, 8.44], [7.53, 0.61, 1.13], [5.49, 6.92, 0.01], [1.07, 7.24, 2.07], [6.92, 5.61, 4.07], [7.51, 9.58, 5.49], [1.42, 10.57, 5.6], [2.12, 3.67, 6.53]], "Zn": [[3.29, 4.86, 1.36], [5.11, 10.0, 10.14], [6.71, 3.82, 1.06], [9.56, 1.86, 6.34], [3.41, 4.84, 9.2], [8.08, 8.45, 9.95], [8.67, 5.93, 1.24], [5.09, 7.8, 7.68], [4.13, 2.23, 0.57], [4.23, 3.84, 4.26], [4.28, 0.92, 5.56], [1.94, 6.87, 7.13], [2.17, 10.43, 0.6], [2.48, 7.76, 10.04], [7.88, 0.35, 8.22], [9.8, 2.16, 3.58], [8.47, 8.53, 2.44], [6.9, 2.36, 4.78], [4.9, 0.47, 2.57], [10.45, 7.6, 4.82], [1.56, 2.64, 9.71], [2.55, 0.06, 8.55], [10.75, 5.6, 8.93], [2.17, 1.99, 2.87], [9.69, 4.75, 5.95], [10.62, 3.89, 1.16], [7.89, 5.98, 7.87], [5.12, 4.92, 6.7], [10.48, 0.28, 9.04], [3.56, 6.92, 4.87]]}}, "density": {"method": "The volume that VASP's r²SCAN+rVV10 gave after the learned potential's quench.", "known_error": "It was 4% from the measured density (root mean square) in 45 oxide glasses and dense films.", "g_per_cm3": 6.09}, "thermal_conductivity": {"method": "Calculated by the harmonic theory of Allen and Feldman, in r²SCAN+rVV10 without spin, by our plane-wave PAW DFT code. That relaxed the cell's atoms again at its volume, to 0.003 eV/Å, and found its force constants by perturbation theory, at 500 eV and Γ. They were interpolated to 4×4×4 wavevectors, with the long-ranged forces of the Born charges. A mode's diffusivity sums its couplings to the others by the heat flux, and we gave that sum's delta function a Gaussian's standard deviation of 0.96 meV, which is four spacings of the lower half of the modes. The modes have Bose–Einstein statistics, and the structure is frozen at every temperature. Anharmonicity, the long free paths of sound waves, any electrons' heat and a film's interfaces are left out.", "known_error": "It usually reads low, and it failed its check on films. For about 55 bulk oxide glasses at room temperature, it gave a median 0.8 of the measured value, and 0.65 to 1.1 for eight in ten. About a quarter of those were measured as diffusivities, which we multiplied by our own heat capacities. For 19 oxide and nitride films the median was 0.8 too, but that range was 0.5 to 1.6, and it predicted the changes between one laboratory's films no better than assuming none. In–Zn and In–Ga–Zn oxides read 0.45 to 0.75, and no oxide of Hf or Zr could be checked. Other temperatures are nearly unchecked, and the cold values can be much lower still, as Si₃N₄'s was at 100 K.", "at_300_k_w_per_m_k": 0.657, "along_x_y_and_z_at_300_k_w_per_m_k": [0.69, 0.649, 0.634], "by_temperature_w_per_m_k": {"100 K": 0.402, "150 K": 0.508, "200 K": 0.577, "250 K": 0.624, "300 K": 0.657, "400 K": 0.699, "500 K": 0.722, "600 K": 0.736}}, "dielectric_response": {"method": "Perturbation theory in r²SCAN+rVV10 by our DFT code, on a shifted 2×2×2 mesh, with the ions' part from the harmonic modes at Γ. One soft mode can dominate that part in a cell.", "known_error": "These weren't themselves checked against measurements. In 356 oxide cells both constants were a median 2% above those of a method in VASP, whose static constant erred by about 25% against measured oxides. That one was 1.6 to 1.8 times too high for five of nine films with much La or Zr, and only 0.4 to 0.6 of the four highest measured constants, those of Nb₂O₅, SrTa₂O₆, LaLuO₃ and a bismuth borate.", "electronic_dielectric_constant": 4.0, "static_dielectric_constant": 18.5, "mean_born_charges_e": {"In": 3.43, "O": -2.01, "W": 5.24, "Zn": 2.2}}, "run_times": ["r²SCAN+rVV10 relaxation, perturbation theory with a field and Allen–Feldman sums in our DFT code (97 atoms): 566 s on 16 vCPUs (AMD EPYC)."]}